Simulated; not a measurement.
{"formula": "LaYNiIr", "space_group": "Amm2", "property": "optical response and colour of a metal", "method": {"name": "r²SCAN", "program": "dft", "known_error": "In our tests on 21 metals, its reflectance near 633 nm missed the measured one by 4 percentage points in the median, but by 19 to 28 in copper, TiN and AuAl₂, and in an earlier test by 38 in VN."}, "notes": ["The spectrum is that of independent particles, without local fields or spin–orbit coupling. The free electrons' damping isn't calculated, but taken as 0.1 eV. The transitions between bands are smeared by 0.1 eV, and their lifetimes, which would smooth peaks and dips, are left out.", "A reflectance is a flat surface's at normal incidence, and the colour is that of its mirror reflection in daylight. They and ε are means over polarisations. The film is free-standing and has that mean ε, and the sunlight is AM1.5G. The sphere is far smaller than the wavelength, and a value for a range is a mean over photon energy.", "r²SCAN misplaces the f levels of La, so the transitions from or to them are unreliable.", "The lowest plasmon is taken as the first energy at which ε₁ rises through zero with an ε₂ under 2, or under 5 if that zero is sharp. The strongest peak of energy loss can lie far higher. Over 8 eV ε₁ often grazes zero, so the plasmon can be many eV wide, and another zero could have counted. Its energy hasn't been tested against measurement."], "structure": {"cell": {"a": 4.137, "b": 3.933, "c": 10.845}, "sites": [["La", "2a", 0, 0, 0], ["Y", "2b", 0.5, 0, 0.2813], ["Ni", "2b", 0.5, 0, 0.5725], ["Ir", "2a", 0, 0, 0.7234]], "relaxed_in": "r²SCAN", "starting_structure": "a calculated one from the Alexandria database"}, "values": {"unscreened_plasma_energy_of_free_electrons_eV": 3.99, "least_unscreened_plasma_energy_over_polarisations_eV": 3.69, "polarisation_of_plasmon_and_onset": "along a", "lowest_plasmon_eV": 10.76, "interband_onset_eV": null, "reflectance_percent": {"450 nm": 55, "550 nm": 58, "633 nm": 57, "650 nm": 58}, "permittivity_at_633_nm": {"ε1": 0.34, "ε2": 24}, "interband_ε2": {"0.5 eV": 36, "0.75 eV": 23, "1 eV": 33, "1.25 eV": 33, "1.5 eV": 28, "2 eV": 24, "3 eV": 14, "5 eV": 6.8}, "colour_CIELAB": {"L*": 80, "a*": -1, "b*": 2, "C*": 2}, "sunlight_absorbed_by_an_opaque_piece_percent": 42, "daylight_through_a_10_nm_film_percent": 19, "width_of_hyperbolic_range_eV": 0.0, "absorption_of_a_small_sphere_in_water_um2_per_um3": {"400 to 700 nm": 14, "700 to 1350 nm": 4.1}, "mean_interband_ε2_from_800_to_2500_nm": 30}, "ground_state": {"method": "r²SCAN", "program": "dft", "energy_above_hull_meV_per_atom": 52, "magnetic_order": "none"}, "notes_on_the_results": {"notes": ["The free electrons' plasma energy is 3.99 eV (4.1 along a, 4.1 along b and 3.7 along c). The plasmon is given for light polarised along a, where the crystal conducts best. That polarisation's ε₁ first rises through zero at 0.71 eV, but with an ε₂ of 41 that is too damped to count as a plasmon. The lowest zero that is sharp, or has little loss, is the plasmon at 10.76 eV.", "Up to 8 eV, the mean ε₂ of the transitions between bands has a local peak of 35 at 1.1 eV. For light polarised along a, the ε₂ of the transitions between bands is already over 1 at 0.3 eV, the lowest energy that is looked at, so no onset is given. A clear window, in which it stays under 1 just above the plasmon, is looked for only where the plasmon lies under 5 eV.", "At 633 nm, by axis, ε is −6.9 + 24i along a, 2.2 + 24i along b and 5.8 + 25i along c. Depending on the polarisation, it reflects 63% along a, 55% along b and 54% along c, a contrast of 8 points by the unrounded values.", "The absorption of a small sphere of it in water has no strong, clear peak between 0.5 and 5 eV, but rises to 79 μm² per μm³ by 5 eV. The sphere's plasmon needs ε₁ near −3.5 and a small ε₂.", "From 1.15 eV to 2.48 eV, ε₁ is negative for one polarisation and positive for another, and that is the widest of several such stretches. But to count as hyperbolic it has to be larger in size than ε₂ in both, and no such range is 0.05 eV wide. Within that stretch it comes nearest at 1.82 eV, where ε is −8.3 + 30i along a, 2.3 + 24i along b and 7.4 + 27i along c."]}, "run_times": {"this_property": ["r²SCAN single point with independent-particle optics (4 atoms, 672 k-points, 336-point k-mesh for the optics, 83 bands, k·p interpolation between the k-points): 42 s on 4 vCPUs (AMD EPYC)."]}}